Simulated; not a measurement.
{"material": "rock-salt CaO with 2 Be for Ca in 16 formula units, with its cations in a quasi-random order, stress-free", "wanted": "its energy against competing phases", "series": ["rock-salt MO with 2 Be for M in 16 formula units, with its cations in a quasi-random order, stress-free: M changes", "rock-salt CaO with n times 1 Be for Ca, with its cations in a quasi-random order, stress-free: the share changes", "rock-salt CaO with 2 M for Ca in 16 formula units, with its cations in a quasi-random order, stress-free: M changes"], "method": "Plane-wave PAW DFT in VASP 6.6.1 (a patched build, r10), at 0 K and without spin, in a neutral periodic cell, Ca₁₄Be₂O₁₆. It has a cutoff of 600 eV, mostly the GW potentials, a correction for Pulay stress, and 16 k-points, moved a quarter of a step off Γ. Its cations' order is the one in that cell whose pair correlations are nearest to a random alloy's. The learned potential PET-MAD searched for distortions from 198 shaken starts, and PBEsol relaxed its lowest 3 minima and went on from the lowest. As each Be can leave its site in many ways, the stress-free cell at first had three searches, of which a later one replaced the first only if PBEsol put it 3 meV per formula unit lower. Each functional relaxed the atoms and the lattice itself, and went on downhill wherever a vibration at Γ was unstable, alone or with a strain, whose stiffness was taken from the learned potential. So only distortions with this cell's period were tried. PBEsol then relaxed the cell again from the lowest minimum of at least eight more searches, each four times as long as the first and from another seed. None ended in another form of this phase that was clearly lower. Lower forms may remain. Each other phase has its own search and relaxations, in a cell and on a k-mesh of its own. The wurtzite cell had no test of its vibrations in DFT. HSE06's energies are for the r²SCAN+rVV10 structures, as PBEsol's on a fine k-mesh plus the hybrid's change from it on a coarse one.", "definitions": "A formula unit is that of the undoped host, CaO, with its share of any added or missing atoms. Energies have no zero-point or thermal part, and no surfaces. A cell's framework is the bonds of the cations on Ca's sites, up to 1.3 times each one's mean length. The cell counts as its phase while it keeps most of the ideal framework's bonds, gains few others, and keeps roughly its shape, so it may be tilted, distorted, or rebuilt around a dopant. Coordinations are Hoppe's effective ones. Wurtzite includes its flattened form, in which each atom has five bonds. Other compounds of these elements, which weren't tried, may lie lower.", "known_errors": ["Against measurements, where the first method is judged by marks that were set beforehand.", "Whether (Be,Mg)O films grow as rock salt or as wurtzite, in r²SCAN+rVV10, PBEsol, the LDA and HSE06: it's right in 2, 2, 2 and 2 of 2 (mark 100%). That passes.", "No energy of splitting has a check against measurements.", "In four cases, finer k-meshes moved these energies by up to 1.5 meV per formula unit (6% of that difference), and HSE06's by up to 4 meV (1% of that one).", "A doped cell is one arrangement, and not an average over them. So the arrangement, and the cell's shape, can decide the sign of a change, and of a trend with the share.", "The learned potential slightly favours polar forms. Of the first 135 cells that were searched again from another seed, two ended lower, by 1 and 4 meV per formula unit. "], "a_formula_unit_could_split_into": {"rock-salt CaO": 0.875, "wurtzite BeO": 0.125}, "the wurtzite phase's energy over the rock-salt one's, in meV per formula unit": {"r²SCAN+rVV10": 181.8, "PBEsol": 133.1, "LDA": 170.5, "HSE06": 112.3, "methods_agree_on_the_sign": "yes"}, "its energy over the compounds into which it could split, in meV per formula unit": {"r²SCAN+rVV10": 217.5, "PBEsol": 201.1, "LDA": 215.8, "HSE06": 202.8, "methods_agree_on_the_sign": "yes"}, "changes": {"from": "rock-salt CaO, stress-free", "the wurtzite phase's energy over the rock-salt one's, in meV per formula unit": {"r²SCAN+rVV10": -59.6, "PBEsol": -46.6, "LDA": -51.5, "HSE06": -48.4, "methods_agree_on_the_sign": "yes"}}, "each_phase_in_r²SCAN+rVV10": {"rock-salt": {"space_group": "P-1", "a_b_c_A": [4.747, 4.76, 4.74], "volume_per_formula_unit_A3": 26.74, "mean_bond_A_and_coordination": {"Be": [1.603, 3.0], "Ca": [2.368, 5.7]}, "framework's_bonds": {"ideal": 96, "lost": 6, "new": 0}, "largest_shift_from_an_ideal_site_A": 1.12, "HSE06_gap_eV": 5.71}, "wurtzite": {"space_group": "P-1", "a_b_c_A": [3.934, 3.708, 4.746], "volume_per_formula_unit_A3": 31.04, "mean_bond_A_and_coordination": {"Ca": [2.311, 4.9], "Be": [1.582, 2.9]}, "framework's_bonds": {"ideal": 64, "lost": 3, "new": 15}, "largest_shift_from_an_ideal_site_A": 1.45, "HSE06_gap_eV": 4.73}, "rock-salt CaO": {"space_group": "Fm-3m", "a_b_c_A": [4.777, 4.777, 4.777], "volume_per_formula_unit_A3": 27.25, "mean_bond_A_and_coordination": {"Ca": [2.388, 6.0]}, "framework's_bonds": {"ideal": 48, "lost": 0, "new": 0}, "largest_shift_from_an_ideal_site_A": 0.0, "HSE06_gap_eV": 5.34}, "wurtzite BeO": {"space_group": "P6_3mc", "a_b_c_A": [2.691, 2.691, 4.37], "volume_per_formula_unit_A3": 13.7, "mean_bond_A_and_coordination": {"Be": [1.645, 4.0]}, "framework's_bonds": {"ideal": 16, "lost": 0, "new": 0}, "largest_shift_from_an_ideal_site_A": 0.03, "HSE06_gap_eV": 9.6}}, "run_times": ["a search with the learned potential PET-MAD, 6 runs (8 to 32 atoms): 34 to 159 s each on 16 vCPUs (AMD EPYC, Intel Xeon).", "a search with the learned potential PET-MAD, 17 runs (32 atoms): 117 to 372 s each on 32 vCPUs (AMD EPYC, Intel Xeon).", "PBEsol relaxation in VASP, 13 runs (32 atoms): 102 to 442 s each on 32 vCPUs (AMD EPYC, Intel Xeon).", "PBEsol forces on displaced atoms in VASP, 8 runs (32 atoms): 747 to 1,588 s each on 32 vCPUs (AMD EPYC, Intel Xeon).", "r²SCAN+rVV10 relaxation in VASP, 2 runs (32 atoms): 416 to 1,402 s each on 32 vCPUs (AMD EPYC).", "PBEsol permittivity and Born charges by perturbation theory in VASP, 2 runs (32 atoms): 859 to 981 s each on 32 vCPUs (AMD EPYC, Intel Xeon).", "r²SCAN+rVV10 forces on displaced atoms in VASP, 6 runs (32 atoms): 443 to 879 s each on 32 vCPUs (AMD EPYC, Intel Xeon).", "r²SCAN+rVV10 relaxation under constant forces in VASP (32 atoms): 766 s on 32 vCPUs (AMD EPYC).", "PBEsol relaxation under constant forces in VASP (32 atoms): 204 s on 32 vCPUs (AMD EPYC).", "LDA relaxation in VASP, 2 runs (32 atoms): 170 to 337 s each on 32 vCPUs (AMD EPYC).", "LDA forces on displaced atoms in VASP, 3 runs (32 atoms): 169 to 779 s each on 32 vCPUs (AMD EPYC, Intel Xeon).", "LDA permittivity and Born charges by perturbation theory in VASP (32 atoms): 788 s on 32 vCPUs (AMD EPYC).", "LDA relaxation under constant forces in VASP (32 atoms): 186 s on 32 vCPUs (AMD EPYC).", "r²SCAN+rVV10 levels on a fine mesh in VASP (32 atoms): 388 s on 32 vCPUs (Intel Xeon).", "PBEsol levels on a fine mesh in VASP, 3 runs (32 atoms): 249 to 324 s each on 32 vCPUs (AMD EPYC, Intel Xeon).", "LDA levels on a fine mesh in VASP (32 atoms): 275 s on 32 vCPUs (AMD EPYC).", "HSE06 single point in VASP, 4 runs (8 to 32 atoms): 30 to 2,455 s each on 32 vCPUs (AMD EPYC, Intel Xeon).", "dielectric-dependent hybrid single point in VASP (32 atoms): 1,640 s on 32 vCPUs (AMD EPYC).", "PBEsol relaxation in VASP, 4 runs (8 to 16 atoms): 9 to 160 s each on 16 vCPUs (AMD EPYC).", "PBEsol forces on displaced atoms in VASP (16 atoms): 248 s on 16 vCPUs (AMD EPYC).", "r²SCAN+rVV10 relaxation in VASP, 2 runs (8 to 16 atoms): 57 to 951 s each on 16 vCPUs (AMD EPYC, Intel Xeon).", "PBEsol permittivity and Born charges by perturbation theory in VASP (16 atoms): 528 s on 16 vCPUs (AMD EPYC).", "r²SCAN+rVV10 forces on displaced atoms in VASP (16 atoms): 694 s on 16 vCPUs (AMD EPYC).", "LDA relaxation in VASP, 2 runs (8 to 16 atoms): 5 to 184 s each on 16 vCPUs (AMD EPYC, Intel Xeon).", "LDA forces on displaced atoms in VASP (16 atoms): 131 s on 16 vCPUs (AMD EPYC).", "PBEsol levels on a fine mesh in VASP, 2 runs (8 to 16 atoms): 25 to 185 s each on 16 vCPUs (AMD EPYC)."]}